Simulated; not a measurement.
{"formula": "Al2UO6", "space_group": "C2/m", "property": "electric field gradients and quadrupole couplings", "method": {"name": "r²SCAN", "program": "dft", "known_error": "In our tests on 74 crystals, 83 quadrupole couplings of various elements lay typically 10% from the measured ones, and within 25% four times in five, though small ones can be far off."}, "notes": ["The gradients are for atoms at rest. Vzz is the tensor's principal value of largest size. A coupling is the size of eQVzz/h, for the isotope's tabulated quadrupole moment Q (Stone, IAEA, INDC(NDS)-0833, 2021). A site's number counts its element's sites in the structure's order. The gradients are calculated with harder PAW data than usual, which can change the gradients at elements other than U by about a tenth.", "Spin–orbit coupling is left out, which can move the gradients at and beside U. In our tests it moved some heavy elements' by next to nothing, and Bi's in Bi₂Se₃ by over half.", "The remaining notes are on the crystal's structure and ground state.", "Where empty 5f levels set the gap, that in r²SCAN can be far narrower than a hybrid functional's, and we haven't tested it against measurement.", "With spin–orbit coupling a gap in r²SCAN is usually too narrow, so it needn't be nearer the real one than the gap without."], "caution": "Some of these results are doubtful; see the notes after them.", "structure": {"cell": {"a": 9.474, "b": 3.616, "c": 6.402, "beta": 118.67}, "sites": [["Al", "4i", 0.1788, 0, 0.5957], ["U", "2a", 0, 0, 0], ["O", "4i", 0.024, 0, 0.7031], ["O", "4i", 0.2788, 0, 0.394], ["O", "4i", 0.3541, 0, 0.9119]], "relaxed_in": "r²SCAN", "starting_structure": "a calculated one from the Alexandria database"}, "values": {"sites": {"Al": {"Vzz_1e21_V_per_m2": -2.22, "asymmetry": 0.51, "isotope": "27Al", "quadrupole_coupling_size_MHz": 7.86, "highest_NQR_line_MHz": 2.25}, "U": {"Vzz_1e21_V_per_m2": -57.7, "asymmetry": 0.89, "Vzz_axis": "along b"}, "O1": {"Vzz_1e21_V_per_m2": -3.6, "asymmetry": 0.86, "isotope": "17O", "quadrupole_coupling_size_MHz": 2.23, "highest_NQR_line_MHz": 0.603}, "O2": {"Vzz_1e21_V_per_m2": -1.69, "asymmetry": 0.36, "isotope": "17O", "quadrupole_coupling_size_MHz": 1.05, "highest_NQR_line_MHz": 0.307}, "O3": {"Vzz_1e21_V_per_m2": 1.77, "asymmetry": 0.85, "isotope": "17O", "quadrupole_coupling_size_MHz": 1.1, "highest_NQR_line_MHz": 0.297}}}, "ground_state": {"method": "r²SCAN", "program": "dft", "energy_above_hull_meV_per_atom": 28, "magnetic_order": "none"}, "notes_on_the_results": {"notes": ["Where the asymmetry is near 1, Vzz's sign and axis say little."]}, "run_times": {"this_property": ["r²SCAN single point with electric field gradients (9 atoms, 400 k-points, 800 eV cutoff): 38 s on 4 vCPUs (Intel Xeon)."]}}